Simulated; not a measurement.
{"formula": "Au8In3Sn", "space_group": "Cm", "property": "electric field gradients and quadrupole couplings", "method": {"name": "r²SCAN", "program": "dft", "known_error": "These runs use's own PAW data, which differ from the ground state's."}, "notes": ["The gradients are for atoms at rest. Vzz is the tensor's principal value of largest size. A coupling is the size of eQVzz/h, for the isotope's tabulated quadrupole moment Q (Stone, IAEA, INDC(NDS)-0833, 2021). A site's number counts its element's sites in the structure's order.", "Spin–orbit coupling is left out, which can move the gradients at and beside Au, In and Sn. In our tests it moved some heavy elements' by next to nothing, and Bi's in Bi₂Se₃ by over half."], "caution": "Some of these results are doubtful; see the notes after them.", "values": {"sites": {"Au1": {"Vzz_1e21_V_per_m2": -13.2, "asymmetry": 0.96, "Vzz_axis": "towards a neighbouring Au", "isotope": "197Au", "quadrupole_coupling_size_MHz": 174, "highest_NQR_line_MHz": 99.5}, "Au2": {"Vzz_1e21_V_per_m2": 5.18, "asymmetry": 0.14, "Vzz_axis": "along its bonds to In and Sn", "isotope": "197Au", "quadrupole_coupling_size_MHz": 68.5, "highest_NQR_line_MHz": 34.4}, "Au3": {"Vzz_1e21_V_per_m2": 5.14, "asymmetry": 0.98, "isotope": "197Au", "quadrupole_coupling_size_MHz": 67.9, "highest_NQR_line_MHz": 39.1}, "Au4": {"Vzz_1e21_V_per_m2": 8.38, "asymmetry": 0.62, "Vzz_axis": "at 34° to its shortest bond (to Sn)", "isotope": "197Au", "quadrupole_coupling_size_MHz": 111, "highest_NQR_line_MHz": 58.8}, "Au5": {"Vzz_1e21_V_per_m2": 22.0, "asymmetry": 0.81, "Vzz_axis": "at 90° to its shortest bond (to Au)", "isotope": "197Au", "quadrupole_coupling_size_MHz": 291, "highest_NQR_line_MHz": 161}, "Au6": {"Vzz_1e21_V_per_m2": 16.8, "asymmetry": 0.84, "Vzz_axis": "at 48° to its shortest bond (to Sn)", "isotope": "197Au", "quadrupole_coupling_size_MHz": 222, "highest_NQR_line_MHz": 123}, "In1": {"Vzz_1e21_V_per_m2": -10.9, "asymmetry": 0.78, "isotope": "115In", "quadrupole_coupling_size_MHz": 203, "highest_NQR_line_MHz": 32.0}, "In2": {"Vzz_1e21_V_per_m2": -14.6, "asymmetry": 0.95, "isotope": "115In", "quadrupole_coupling_size_MHz": 273, "highest_NQR_line_MHz": 42.0}, "Sn": {"Vzz_1e21_V_per_m2": 4.46, "asymmetry": 0.61}}}, "structure": {"cell": {"a": 10.829, "b": 8.833, "c": 6.886, "beta": 128.11}, "sites": [["Au", "2a", 0, 0, 0], ["Au", "2a", 0.1921, 0, 0.8452], ["Au", "2a", 0.4688, 0, 0.8737], ["Au", "2a", 0.6891, 0, 0.4064], ["Au", "4b", 0.2001, 0.2629, 0.1302], ["Au", "4b", 0.4697, 0.2582, 0.6175], ["In", "2a", 0.9293, 0, 0.3098], ["In", "4b", 0.2775, 0.2722, 0.7612], ["Sn", "2a", 0.4182, 0, 0.3563]], "relaxed_in": "r²SCAN", "starting_structure": "a calculated one from the Alexandria database"}, "ground_state": {"method": "r²SCAN", "program": "dft", "energy_above_hull_meV_per_atom": 42, "magnetic_order": "none"}, "notes_on_the_results": {"notes": ["At Au4, a coarser mesh of k-points changes the gradient by 6%.", "By Löwdin's projections in the DFT code, Au1's d orbitals hold 9.70 electrons, and dxy + dx²−y² − (dxz + dyz)/2 − dz² is +0.04, with z along the axis of Vzz; Au5's d orbitals hold 9.72 electrons, and dxy + dx²−y² − (dxz + dyz)/2 − dz² is −0.03, with z along the axis of Vzz; Au6's d orbitals hold 9.67 electrons, and dxy + dx²−y² − (dxz + dyz)/2 − dz² is 0.00, with z along the axis of Vzz. These counts move charge from anions to cations, so they compare only between sites with like neighbours, and to about 0.03 electron. A positive imbalance makes Vzz more positive, but uneven p orbitals, which aren't counted, often outweigh it.", "The gradient at Au1, Au2, Au3, Au4, Au5 and Au6 is less sure than the known error says. Those of linear gold(I) were 11 to 38% too small, and those of square-planar gold(III) up to 1.9 mm/s off, most of all where the measured one is near zero.", "At In1, In2 and Sn, a coarser mesh of k-points may change the gradient by up to a quarter, or by 0.04 × 10²¹ V/m² where it is small.", "Where the asymmetry is near 1, Vzz's sign and axis say little."]}, "run_times": {"this_property": ["r²SCAN single point with electric field gradients (12 atoms, 792 k-points): 90 s on 16 vCPUs (Intel Xeon).", "r²SCAN single point with electric field gradients on a coarser k-mesh as a check (12 atoms, 7×7×7 k-mesh): 90 s on 4 vCPUs (Intel Xeon).", "r²SCAN single point (12 atoms, 7×7×7 k-mesh): 21 s on 16 vCPUs (AMD EPYC).", "Together these used 36 vCPU-minutes."]}}